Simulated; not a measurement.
{"formula": "MgZn2O3", "space_group": "P-3m1", "property": "orbital make-up of the electronic states", "method": {"name": "r²SCAN, with Löwdin's projections of the states", "program": "our DFT code", "known_error": "In our tests on 61 crystals, our DFT code and VASP agreed within 0.05 eV on a centre and 1 point on a share nine times in ten, but another choice of orbitals often changes a share by 10 to 60% of itself, and typically moves a centre by 0.1 eV, or by 0.3 for an early metal's d and 0.7 for a metal's p."}, "notes": ["Our DFT code projects the states on free atoms' orbitals, made orthogonal by Löwdin's method, and our own script averages over energy, so counts and shares are approximate.", "A shell's centre is the mean energy of the middle 80% of its filled states, over all its element's atoms, and its marks are the means around their 10% and 90% points. Its count includes its share of the bonds, so a formally empty shell has one too.", "What a shell has below the lowest energy that is counted, as in the 2s bands of N, O and F, is left out, so its count can be short.", "In our tests against measurement (in arXiv:1505.05245 and arXiv:2007.11150), r²SCAN put the d states of Zn and Cd 1.6 to 3.2 eV too high.", "Energies are from the valence-band top, and states are counted down to −12 eV, or −17 for Zn 3d. A shell may have gaps between its marks, so its centre is a mean and needn't be a level. Weight in a distant band can pull a mark far out, and the centre too.", "The shares of the highest filled and the lowest empty state are means over any states that are degenerate with them. Those within 0.3 eV can differ, since a flatter band nearby can outweigh that state.", "The remaining notes are on the crystal's structure and ground state.", "The gap in r²SCAN is typically 20 to 30% too narrow, by our tests."], "caution": "Some of these results are doubtful; see the notes after them.", "values": {"filled_shells": {"Zn 3d": {"electrons_per_atom": 9.9, "centre_eV": -4.59, "lower_mark_eV": -5.7, "upper_mark_eV": -2.6}, "O 2p": {"electrons_per_atom": 5.4, "centre_eV": -2.74, "lower_mark_eV": -5.7, "upper_mark_eV": -0.5}}, "shares_within_0.3_eV_of_the_valence_band_top_percent": {"O 2p": 79, "Zn 3d": 19, "the rest": 2}, "shares_within_0.3_eV_of_the_conduction_band_bottom_percent": {"O 2p": 8, "the rest": 92}, "shares_of_the_highest_filled_state_percent": {"O 2p": 80, "Zn 3d": 19, "the rest": 1}, "shares_of_the_lowest_empty_state_percent": {"O 2p": 4, "the rest": 96}}, "structure": {"cell": {"a": 3.006, "c": 7.342}, "sites": [["Mg", "1a", 0, 0, 0], ["Zn", "2d", "1/3", "2/3", 0.3317], ["O", "1b", 0, 0, 0.5], ["O", "2d", "1/3", "2/3", 0.8386]], "relaxed_in": "r²SCAN", "starting_structure": "a calculated one from the Alexandria database"}, "ground_state": {"method": "r²SCAN", "program": "our DFT code", "energy_above_hull_meV_per_atom": 68, "magnetic_order": "none"}, "notes_on_the_results": {"notes": ["The rest of the states lies in shells that aren't named, such as most elements' outer s, or in no orbital, as between the atoms. At the conduction-band bottom it is so large that the named shells are a poor description. Most metals' empty p shells aren't projected on, so their neighbours' counts and shares take in part of that weight.", "The remaining notes are on the crystal's structure and ground state.", "Another structure of this formula, one from Alexandria in space group Cc, lies 21 meV per atom below the crystal."]}, "run_times": {"this_property": ["Our DFT code, r²SCAN single point with density of states (6 atoms, 400 k-points, 3,528-point k-mesh for the density of states): 14 s on 4 vCPUs (AMD EPYC)."]}}